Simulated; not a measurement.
{"formula": "LaB5O9", "space_group": "P2_1/c", "property": "phonon spectrum", "method": {"name": "harmonic phonons by finite displacements in r²SCAN", "program": "The DFT code for the forces and phonopy 4.13 for the interpolation, with our own scripts for the force constants and sums", "known_error": "In our tests of r²SCAN on insulators without moments, the highest optical frequency at Γ, without any longitudinal shift, was typically 1.3% from the measured one (91 crystals) and the entropy at 298 K 1.2% (62), with nine in ten within about 6 and 4%, but one soft polar mode was 30% too low."}, "notes": ["The force constants are from frozen waves at 8 distinct wavevectors, on a superlattice that is at least 12 Å across.", "The LO–TO splitting is from Born charges and ε∞ found by perturbation theory with r²SCAN.", "The optical frequencies at Γ are without the shift of the longitudinal modes.", "The sums over the modes are given whether or not the crystal survives to each temperature, and leave out anharmonicity and thermal expansion.", "An instability between the calculated wavevectors could be missed, as could a weak one to a uniform strain.", "The Debye temperature is that of a Debye spectrum with the same mean frequency, and can lie far from the usual one, which rests on the sound waves.", "The dispersion's lines are in the reciprocal axes of the conventional cell, and run from Γ up to the wave that doubles the primitive cell. A point with * is interpolated, which is least sure for the lowest branches, and can make a real mode imaginary. At ζ = 0 the longitudinal modes have their shift for that direction. Only the lowest and the highest modes are listed, and … stands for the rest.", "Wavevectors q are in the reciprocal axes of the conventional cell.", "The remaining notes are on the crystal's structure and ground state.", "The gap in r²SCAN is typically 20 to 30% too narrow, by our tests."], "values": {"has_imaginary_modes": false, "highest_frequency_cm-1": 1488, "optical_frequencies_at_gamma_cm-1": [71, 88, 93, 101, 104, 110, 113, 122, 124, 130, 131, 137, 140, 141, 147, 149, 150, 153, 161, 169, 170, 172, 179, 187, 187, 188, 193, 198, 198, 211, 216, 218, 224, 230, 230, 235, 246, 250, 252, 260, 262, 269, 272, 282, 292, 303, 303, 311, 313, 330, 345, 347, 355, 357, 373, 385, 387, 401, 405, 409, 413, 432, 433, 436, 436, 447, 450, 457, 462, 471, 494, 505, 514, 516, 524, 533, 541, 567, 573, 578, 580, 586, 590, 597, 598, 603, 606, 618, 622, 642, 643, 650, 650, 656, 664, 664, 675, 676, 677, 685, 688, 690, 700, 706, 708, 720, 727, 741, 741, 755, 759, 760, 771, 788, 796, 802, 813, 831, 831, 858, 867, 873, 889, 890, 894, 915, 918, 918, 921, 929, 938, 948, 963, 970, 971, 974, 979, 988, 999, 1000, 1009, 1060, 1066, 1079, 1092, 1093, 1109, 1128, 1132, 1135, 1144, 1147, 1155, 1281, 1286, 1289, 1294, 1305, 1311, 1316, 1322, 1327, 1328, 1332, 1340, 1340, 1360, 1376, 1379, 1391, 1395, 1400, 1402, 1418, 1428, 1437, 1453], "highest_longitudinal_frequency_at_gamma_cm-1": 1488, "frequencies_at_zone_boundary_cm-1": {"q = (0, 1/2, 0)": [45, 45, 57, 57, 86, 86, 99, 99, 105, 105, 122, 122, 130, 130, 138, 138, 147, 147, 152, 152, 157, 157, 168, 168, 183, 183, 187, 187, 195, 195, 207, 207, 211, 211, 223, 223, 230, 230, 245, 245, 253, 253, 256, 256, 272, 272, 286, 286, 304, 304, 312, 312, 342, 342, 354, 354, 362, 362, 380, 380, 404, 404, 413, 413, 433, 433, 439, 439, 445, 445, 460, 460, 484, 484, 509, 509, 522, 522, 538, 538, 569, 569, 580, 580, 584, 584, 598, 598, 605, 605, 630, 630, 638, 638, 648, 648, 661, 661, 671, 671, 676, 676, 686, 686, 697, 697, 706, 706, 724, 724, 743, 743, 754, 754, 769, 769, 794, 794, 805, 805, 831, 831, 871, 871, 881, 881, 898, 898, 911, 911, 932, 932, 933, 933, 961, 961, 968, 968, 982, 982, 994, 994, 1008, 1008, 1066, 1066, 1092, 1092, 1100, 1100, 1132, 1132, 1144, 1144, 1152, 1152, 1283, 1283, 1292, 1292, 1308, 1308, 1316, 1316, 1335, 1335, 1342, 1342, 1360, 1360, 1383, 1383, 1395, 1395, 1401, 1401, 1431, 1431, 1459, 1459], "q = (0, 0, 1/2)": [64, 64, 73, 73, 97, 97, 103, 103, 107, 107, 116, 116, 121, 121, 135, 135, 145, 145, 158, 158, 163, 163, 170, 170, 177, 177, 185, 185, 188, 188, 195, 195, 216, 216, 222, 222, 234, 234, 244, 244, 254, 254, 258, 258, 263, 263, 286, 286, 303, 303, 308, 308, 342, 342, 347, 347, 363, 363, 391, 391, 405, 405, 411, 411, 430, 430, 436, 436, 450, 450, 466, 466, 484, 484, 520, 520, 523, 523, 542, 542, 567, 567, 572, 572, 588, 588, 602, 602, 608, 608, 627, 627, 639, 639, 643, 643, 659, 659, 672, 672, 678, 678, 687, 687, 690, 690, 706, 706, 722, 722, 734, 734, 757, 757, 769, 769, 792, 792, 824, 824, 828, 828, 858, 858, 876, 876, 898, 898, 907, 907, 922, 922, 947, 947, 959, 959, 966, 966, 976, 976, 993, 993, 1013, 1013, 1078, 1078, 1088, 1088, 1110, 1110, 1124, 1124, 1148, 1148, 1152, 1152, 1281, 1281, 1298, 1298, 1314, 1314, 1321, 1321, 1329, 1329, 1345, 1345, 1374, 1374, 1378, 1378, 1390, 1390, 1407, 1407, 1421, 1421, 1462, 1462], "q = (0, 1/2, 1/2)": [68, 68, 82, 82, 90, 90, 94, 94, 108, 108, 119, 119, 129, 129, 129, 129, 150, 150, 153, 153, 164, 164, 167, 167, 179, 179, 182, 182, 192, 192, 192, 192, 221, 221, 222, 222, 234, 234, 238, 238, 256, 256, 256, 256, 272, 272, 279, 279, 305, 305, 306, 306, 345, 345, 346, 346, 367, 367, 384, 384, 409, 409, 409, 409, 427, 427, 442, 442, 448, 448, 469, 469, 481, 481, 510, 510, 532, 532, 541, 541, 571, 571, 575, 575, 580, 580, 601, 601, 614, 614, 621, 621, 641, 641, 644, 644, 659, 659, 672, 672, 682, 682, 683, 683, 686, 686, 707, 707, 724, 724, 732, 732, 758, 758, 768, 768, 793, 793, 822, 822, 829, 829, 856, 856, 885, 885, 894, 894, 910, 910, 913, 913, 951, 951, 956, 956, 968, 968, 974, 974, 998, 998, 1006, 1006, 1079, 1079, 1088, 1088, 1110, 1110, 1124, 1124, 1151, 1151, 1151, 1151, 1281, 1281, 1296, 1296, 1315, 1315, 1317, 1317, 1333, 1333, 1340, 1340, 1371, 1371, 1378, 1378, 1393, 1393, 1407, 1407, 1424, 1424, 1460, 1460], "q = (1/2, 0, 0)": [75, 84, 88, 92, 99, 102, 105, 106, 111, 116, 118, 119, 124, 128, 128, 142, 152, 155, 158, 159, 166, 166, 175, 175, 177, 184, 185, 188, 200, 202, 206, 208, 208, 214, 214, 221, 221, 235, 237, 245, 245, 247, 256, 260, 266, 268, 284, 299, 312, 319, 323, 332, 342, 357, 360, 367, 373, 374, 378, 386, 390, 400, 416, 425, 426, 431, 433, 441, 454, 457, 459, 463, 463, 474, 487, 504, 505, 505, 519, 531, 545, 563, 566, 568, 579, 590, 591, 595, 606, 610, 625, 634, 635, 642, 654, 660, 667, 671, 676, 678, 678, 680, 689, 690, 696, 697, 699, 701, 727, 728, 729, 745, 747, 750, 752, 762, 766, 771, 772, 801, 848, 861, 861, 874, 886, 889, 894, 904, 912, 917, 918, 928, 932, 936, 959, 965, 981, 985, 992, 1002, 1015, 1034, 1034, 1037, 1047, 1054, 1072, 1077, 1106, 1108, 1116, 1128, 1131, 1146, 1151, 1156, 1283, 1288, 1289, 1291, 1295, 1307, 1308, 1321, 1325, 1333, 1337, 1356, 1358, 1370, 1373, 1385, 1387, 1389, 1395, 1404, 1437, 1440, 1468, 1479], "q = (1/2, 1/2, 0)": [79, 79, 87, 87, 103, 103, 107, 107, 112, 112, 121, 121, 128, 128, 131, 131, 153, 153, 158, 158, 169, 169, 170, 170, 174, 174, 192, 192, 202, 202, 204, 204, 215, 215, 215, 215, 235, 235, 237, 237, 247, 247, 256, 256, 266, 266, 293, 293, 318, 318, 323, 323, 354, 354, 363, 363, 371, 371, 387, 387, 391, 391, 421, 421, 424, 424, 435, 435, 455, 455, 462, 462, 476, 476, 498, 498, 510, 510, 513, 513, 557, 557, 568, 568, 581, 581, 594, 594, 606, 606, 629, 629, 642, 642, 655, 655, 670, 670, 677, 677, 685, 685, 690, 690, 693, 693, 696, 696, 726, 726, 741, 741, 746, 746, 755, 755, 768, 768, 791, 791, 854, 854, 866, 866, 890, 890, 899, 899, 918, 918, 923, 923, 930, 930, 964, 964, 983, 983, 998, 998, 1017, 1017, 1041, 1041, 1060, 1060, 1066, 1066, 1107, 1107, 1121, 1121, 1139, 1139, 1154, 1154, 1284, 1284, 1292, 1292, 1298, 1298, 1318, 1318, 1327, 1327, 1342, 1342, 1372, 1372, 1382, 1382, 1388, 1388, 1398, 1398, 1430, 1430, 1478, 1478], "q = (1/2, 0, 1/2)": [83, 83, 95, 95, 102, 102, 108, 108, 113, 113, 124, 124, 130, 130, 142, 142, 150, 150, 156, 156, 165, 165, 175, 175, 176, 176, 181, 181, 192, 192, 206, 206, 212, 212, 216, 216, 233, 233, 240, 240, 251, 251, 253, 253, 271, 271, 285, 285, 315, 315, 326, 326, 347, 347, 363, 363, 371, 371, 388, 388, 395, 395, 418, 418, 428, 428, 434, 434, 456, 456, 463, 463, 479, 479, 500, 500, 510, 510, 522, 522, 556, 556, 561, 561, 580, 580, 603, 603, 616, 616, 627, 627, 642, 642, 654, 654, 669, 669, 676, 676, 682, 682, 686, 686, 690, 690, 692, 692, 715, 715, 736, 736, 751, 751, 753, 753, 773, 773, 787, 787, 851, 851, 877, 877, 897, 897, 902, 902, 905, 905, 922, 922, 946, 946, 958, 958, 979, 979, 992, 992, 1032, 1032, 1043, 1043, 1052, 1052, 1066, 1066, 1106, 1106, 1118, 1118, 1140, 1140, 1148, 1148, 1283, 1283, 1286, 1286, 1307, 1307, 1320, 1320, 1332, 1332, 1342, 1342, 1371, 1371, 1375, 1375, 1394, 1394, 1415, 1415, 1429, 1429, 1458, 1458], "q = (1/2, 1/2, 1/2)": [86, 86, 91, 91, 105, 105, 107, 107, 119, 119, 120, 120, 133, 133, 139, 139, 150, 150, 158, 158, 166, 166, 170, 170, 179, 179, 180, 180, 197, 197, 198, 198, 212, 212, 224, 224, 225, 225, 243, 243, 250, 250, 250, 250, 273, 273, 283, 283, 318, 318, 324, 324, 357, 357, 361, 361, 374, 374, 377, 377, 399, 399, 420, 420, 427, 427, 433, 433, 454, 454, 459, 459, 490, 490, 496, 496, 509, 509, 524, 524, 555, 555, 559, 559, 579, 579, 602, 602, 620, 620, 625, 625, 646, 646, 651, 651, 671, 671, 671, 671, 682, 682, 687, 687, 690, 690, 693, 693, 719, 719, 732, 732, 752, 752, 755, 755, 773, 773, 784, 784, 852, 852, 883, 883, 892, 892, 901, 901, 912, 912, 916, 916, 948, 948, 957, 957, 980, 980, 990, 990, 1033, 1033, 1041, 1041, 1054, 1054, 1066, 1066, 1105, 1105, 1118, 1118, 1140, 1140, 1148, 1148, 1283, 1283, 1287, 1287, 1302, 1302, 1321, 1321, 1338, 1338, 1339, 1339, 1368, 1368, 1376, 1376, 1394, 1394, 1409, 1409, 1446, 1446, 1449, 1449]}, "dispersion_cm-1": {"(ζ, 0, 0)": {"ζ = 0": [0, 0, 0, 71, 88, 93, 101, 104, 112, 113, 122, 124, 130, 131, 138, 140, 141, "…", 1415, 1418, 1428, 1453, 1480], "ζ = 1/4*": [45, 51, 81, 96, 97, 100, 102, 102, 106, 114, 119, 124, 128, 131, 134, "…", 1402, 1425, 1449, 1455, 1480], "ζ = 1/2": [75, 84, 88, 92, 99, 102, 105, 106, 111, 116, 118, 119, 124, 128, 128, "…", 1404, 1437, 1440, 1468, 1479]}, "(0, ζ, 0)": {"ζ = 0": [0, 0, 0, 71, 88, 95, 101, 104, 110, 113, 123, 124, 130, 131, 137, 140, 147, "…", 1402, 1428, 1437, 1453, 1463], "ζ = 1/4*": [23, 31, 43, 63, 82, 98, 100, 100, 108, 110, 122, 124, 128, 131, 138, "…", 1402, 1429, 1435, 1455, 1462], "ζ = 1/2": [45, 45, 57, 57, 86, 86, 99, 99, 105, 105, 122, 122, 130, 130, 138, 138, 147, 147, 152, 152, 157, 157, 168, 168, 183, 183, 187, 187, 195, 195, "…", 1383, 1383, 1395, 1395, 1401, 1401, 1431, 1431, 1459, 1459]}, "(0, 0, ζ)": {"ζ = 0": [0, 0, 0, 71, 88, 93, 101, 104, 113, 113, 122, 124, 130, 131, 140, 141, 142, "…", 1414, 1418, 1428, 1453, 1469], "ζ = 1/4*": [36, 40, 61, 82, 89, 95, 100, 101, 108, 109, 114, 118, 125, 129, 138, "…", 1407, 1420, 1426, 1456, 1466], "ζ = 1/2": [64, 64, 73, 73, 97, 97, 103, 103, 107, 107, 116, 116, 121, 121, 135, 135, 145, 145, 158, 158, 163, 163, 170, 170, 177, 177, 185, 185, 188, 188, "…", 1378, 1378, 1390, 1390, 1407, 1407, 1421, 1421, 1462, 1462]}}, "density_of_states": {"bin_width_cm-1": 100, "percent_of_modes": [3, 14, 9, 7, 8, 7, 11, 7, 5, 7, 4, 4, 2, 8, 3]}, "mean_frequency_cm-1": 651, "mean_frequency_by_element_cm-1": {"La": 128, "B": 896, "O": 574}, "debye_temperature_of_the_mean_frequency_K": 1250, "widest_gap_cm-1": 113, "branch_groups": [{"branches": 156, "range_cm-1": [0, 1164], "kinetic_energy_percent": {"O": 65, "B": 28}}, {"branches": 24, "range_cm-1": [1277, 1488], "kinetic_energy_percent": {"B": 71, "O": 29}}], "zero_point_energy_meV_per_atom": 121.1, "vibrational_free_energy_meV_per_atom": {"50 K": 121, "100 K": 120, "200 K": 115, "298 K": 105, "600 K": 49, "1000 K": -71}, "vibrational_entropy_J_per_K_mol_atoms": {"50 K": 0.6, "100 K": 2.7, "200 K": 7.3, "298 K": 11.8, "600 K": 23.3, "1000 K": 34.3}, "isochoric_heat_capacity_J_per_K_mol_atoms": {"50 K": 1.6, "100 K": 4.5, "200 K": 9.3, "298 K": 13.1, "600 K": 19.7, "1000 K": 22.7}, "isochoric_specific_heat_at_298_K_J_per_g_K": 0.582, "mean_on_site_force_constant_N_per_m": {"La": 173, "B": 605, "O": 426}, "rms_displacement_along_one_axis_at_298_K_Å": {"La": 0.071, "B": 0.073, "O": 0.083}, "rms_displacement_along_one_axis_at_0_K_Å": {"La": 0.033, "B": 0.051, "O": 0.054}, "rms_displacement_by_axis_at_298_K_Å": {"La": {"a": 0.069, "b": 0.074, "c": 0.07}, "B": {"a": 0.071, "b": 0.075, "c": 0.072}, "O": {"a": 0.083, "b": 0.084, "c": 0.082}}}, "structure": {"cell": {"a": 6.45, "b": 11.719, "c": 8.182, "beta": 105.12}, "sites": [["La", "4e", 0.2494, 0.1742, 0.3582], ["B", "4e", 0.1457, 0.0351, 0.7447], ["B", "4e", 0.1886, 0.6299, 0.9083], ["B", "4e", 0.2262, 0.7482, 0.1695], ["B", "4e", 0.2889, 0.0539, 0.0446], ["B", "4e", 0.4821, 0.5983, 0.7738], ["O", "4e", 0.0674, 0.5254, 0.8386], ["O", "4e", 0.1115, 0.7222, 0.7823], ["O", "4e", 0.1379, 0.6601, 0.0659], ["O", "4e", 0.2194, 0.5137, 0.4025], ["O", "4e", 0.2402, 0.1663, 0.0466], ["O", "4e", 0.2792, 0.0999, 0.6758], ["O", "4e", 0.4011, 0.0095, 0.1973], ["O", "4e", 0.4127, 0.699, 0.6629], ["O", "4e", 0.4161, 0.6127, 0.9302]], "relaxed_in": "r²SCAN", "starting_structure": "a measured one from the Crystallography Open Database"}, "ground_state": {"method": "r²SCAN", "program": "dft", "energy_above_hull_meV_per_atom": 0, "magnetic_order": "none"}, "notes_on_the_results": {"notes": ["The zone's boundary is listed only where a wave doubles the cell. The softest mode there has 43% of its kinetic energy on La, 42% on O and 15% on B."]}, "run_times": {"this_property": ["r²SCAN single point, 409 runs: from 11 s (60 atoms, 24 k-points) to 77 s (120 atoms, 12 k-points) on 16 vCPUs, summing to 3.5 h.", "r²SCAN DFPT permittivity and Born charges with their ground state (60 atoms, 20 k-points, further k-points of its own for the field's response): 30 s on 16 vCPUs (AMD EPYC).", "phonopy, phonon spectrum and thermal properties from given force constants (60 atoms): 23 s on 4 vCPUs (AMD EPYC).", "phonopy, phonon density of states from given force constants (60 atoms): 7 s on 4 vCPUs (AMD EPYC).", "phonopy, phonon dispersion from given force constants (60 atoms): 3 s on 4 vCPUs (AMD EPYC).", "Together these used 57 vCPU-hours."]}}